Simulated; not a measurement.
{"formula": "Sr11Cd6Sb12", "space_group": "C2/m", "property": "spin–orbit splittings at the band edges", "method": {"name": "r²SCAN with spin–orbit coupling", "program": "dft", "known_error": "In our tests on 11 semiconductors with no atom heavier than tellurium, r²SCAN's split-off energies were typically 5% under the measured ones (in Carrier and Wei, arXiv:cond-mat/0403409), while its gaps are usually too narrow, and its spin splittings have had only one test against measurement (Sakano et al., arXiv:1205.3005)."}, "notes": ["The bands, and so the gap, were made self-consistent with spin–orbit coupling, with no atom moved.", "The crystal has an inversion, which with time reversal keeps every level twofold, so no band's spins are split.", "Coordinates of k are in the reciprocal axes of the conventional cell.", "The remaining notes are on the crystal's structure and ground state.", "Without spin–orbit coupling, a narrow gap in r²SCAN+rVV10 of a compound of Sb, Te, Hg or Tl can be too wide as well as too narrow.", "With spin–orbit coupling a gap in r²SCAN+rVV10 is usually too narrow, so it needn't be nearer the real one than the gap without."], "caution": "The crystal's structure or ground state is in some doubt; see the notes after the results.", "structure": {"cell": {"a": 32.944, "b": 4.776, "c": 12.617, "beta": 109.83}, "sites": [["Sr", "2a", 0, 0, 0], ["Sr", "4i", 0.0189, 0, 0.681], ["Sr", "4i", 0.1138, 0, 0.5062], ["Sr", "4i", 0.1261, 0, 0.0163], ["Sr", "4i", 0.2, 0, 0.343], ["Sr", "4i", 0.2785, 0, 0.1328], ["Cd", "4i", 0.2188, 0, 0.6677], ["Cd", "4i", 0.3998, 0, 0.255], ["Cd", "4i", 0.4527, 0, 0.7547], ["Sb", "4i", 0.0894, 0, 0.2329], ["Sb", "4i", 0.1495, 0, 0.7833], ["Sb", "4i", 0.2951, 0, 0.8646], ["Sb", "4i", 0.3088, 0, 0.4685], ["Sb", "4i", 0.4536, 0, 0.1161], ["Sb", "4i", 0.457, 0, 0.499]], "relaxed_in": "r²SCAN+rVV10", "starting_structure": "a measured one from the Crystallography Open Database"}, "values": {"r²SCAN_gap_without_the_coupling_eV": 0.55, "r²SCAN_gap_with_the_coupling_eV": 0.42, "valence_top_at": "Γ", "conduction_bottom_at": "zone-boundary point k = (1, 0, −0.5)", "valence_spin_splitting_meV": 0, "valence_spin_splitting_coefficient_α_eV_Å": 0, "conduction_spin_splitting_meV": 0, "conduction_spin_splitting_coefficient_α_eV_Å": 0}, "ground_state": {"method": "r²SCAN+rVV10", "program": "dft", "energy_above_hull_meV_per_atom": 0, "magnetic_order": "none"}, "notes_on_the_results": {"notes": ["Without the coupling, neither edge is a threefold level that lies clear of the other bands, so no split-off energy is given.", "The remaining notes are on the crystal's structure and ground state.", "The ground state's band edges weren't searched for again with spin–orbit coupling, so its gap with that may be too wide."]}, "run_times": {"this_property": ["r²SCAN single point (29 atoms, 15 k-points): 38 s on 4 vCPUs (Intel Xeon).", "r²SCAN single point (29 atoms, 48 k-points): 29 s on 16 vCPUs (AMD EPYC).", "r²SCAN single point with band energies, 2 runs (29 atoms, 40 k-points): 59 s (bands at 34 k-points) and 83 s (bands at 65 k-points) on 16 vCPUs.", "r²SCAN+SOC single point with band energies (29 atoms, 24 k-points, with a search for the band edges over many further k-points): 74 s on 16 vCPUs (Intel Xeon).", "Together these used 68 vCPU-minutes."]}}